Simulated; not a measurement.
{"formula": "Sc4RuZnGa2", "space_group": "R-3m", "property": "electron–phonon coupling and superconductivity", "method": {"name": "Harmonic phonons and their coupling to the electrons by linear response in r²SCAN, without spin–orbit coupling, and then the isotropic Eliashberg equations, with an assumed μ* of 0.13, the conventional value (arXiv:cond-mat/9604124), which we take at the phonons' root mean square energy", "program": "dft", "known_error": "In our tests on 39 superconductors it gave 0.3 to 5.5 times the measured transition temperature, and typically 1.3 times, on 20 its λ was typically 1.5 times the value inferred from experiment, and a few metals that hardly superconduct, or don't, got transitions of up to 12 K."}, "notes": ["The mesh of phonons stands for a supercell 13 Å wide. The electrons' smearing of 0.4 eV, with which the phonons were calculated, can hide a weak charge-density wave. For the sums over the Fermi surface, the phonons and their coupling were interpolated onto a much denser mesh.", "With an eighth of the points on the mesh for the Fermi surface, λ comes out within 1%. The full mesh's density of states is within 3% of the converged one. The phonons' own mesh wasn't refined. At q = (0, 0, 1.5) and q = (0.5, 0, 0.5) in the reciprocal axes of the cell that is given, where a distortion would double the primitive cell, the phonons are merely interpolated, so an instability there could be missed.", "A transition temperature of zero means that none was found down to 0.1 K."], "structure": {"cell": {"a": 4.662, "c": 22.783}, "sites": [["Sc", "6c", 0, 0, 0.1222], ["Sc", "6c", 0, 0, 0.373], ["Ru", "3a", 0, 0, 0], ["Zn", "3b", 0, 0, 0.5], ["Ga", "6c", 0, 0, 0.2494]], "relaxed_in": "r²SCAN", "starting_structure": "a calculated one from the Alexandria database"}, "values": {"electron_phonon_coupling_lambda": 0.26, "lambda_by_the_element_that_moves": {"Sc": 0.11, "Ru": 0.04, "Zn": 0.04, "Ga": 0.08}, "three_lowest_branches_share_of_lambda_percent": 28, "most_strongly_coupled_share_of_the_zone_that_gives_half_of_lambda_percent": 45, "superconducting_temperature_K": 0.0, "superconducting_temperature_at_other_mu_star_K": {"0.10": 0, "0.16": 0}, "superconducting_temperature_anisotropic_K": 0.0, "sommerfeld_coefficient_with_phonon_enhancement_mJ_per_K2_per_mol_of_formula_units": 10, "states_of_both_spins_at_fermi_level_per_eV_per_atom": 0.43, "plasma_energy_eV": 2.9, "root_mean_square_fermi_speed_1e6_m_per_s": 0.37, "coupling_weighted_logarithmic_mean_phonon_energy_meV": 16, "coupling_weighted_root_mean_square_phonon_energy_meV": 20, "lambda_times_mean_square_phonon_energy_meV2": 99, "phonon_energy_below_which_half_of_lambda_lies_meV": 15, "highest_phonon_energy_meV": 36}, "ground_state": {"method": "r²SCAN", "program": "dft", "energy_above_hull_meV_per_atom": 7, "magnetic_order": "none"}, "run_times": {"this_property": ["r²SCAN single point, 2 runs (8 atoms): 11 s (64 k-points) and 33 s (784 k-points) on 4 vCPUs (Intel Xeon).", "r²SCAN relaxation (8 atoms, 256 k-points, 2 steps): 24 s on 4 vCPUs (Intel Xeon).", "r²SCAN DFPT electron–phonon coupling with its ground state, Boltzmann resistivity and Eliashberg equations (8 atoms, 432 k-points, 16-point q-mesh, 8,192-point fine k- and q-mesh): 13 min on 60 vCPUs (Intel Xeon).", "Together these used 13 vCPU-hours."]}}